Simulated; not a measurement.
{"formula": "Ba3MoN4", "space_group": "Pbca", "property": "pair of antisites", "of": {"defect": "Ba and Mo on each other's sites", "charge": 0}, "method": {"name": "r²SCAN supercell, relaxed in a fixed cell", "program": "dft", "known_error": "It wasn't checked against measurement; in our tests larger cells changed it by up to 0.52 eV, and may change it by more where the two atoms aren't neighbours or leave their sites."}, "notes": ["Only the neutral defect was calculated, though in a crystal with a gap a charged one may cost less.", "An element's sites are numbered in the order in which the structure lists them.", "The remaining notes are on the crystal's structure and ground state.", "The gap in r²SCAN is typically 20 to 30% too narrow, by our tests."], "values": {"energy_to_exchange_two_nearby_atoms_eV": null}, "structure": {"cell": {"a": 10.399, "b": 12.175, "c": 10.877}, "sites": [["Ba", "8c", 0.0313, 0.1054, 0.1256], ["Ba", "8c", 0.1252, 0.643, 0.0287], ["Ba", "8c", 0.1997, 0.1192, 0.7213], ["Mo", "8c", 0.198, 0.114, 0.4041], ["N", "8c", 0.0728, 0.0162, 0.3477], ["N", "8c", 0.1209, 0.2186, 0.5036], ["N", "8c", 0.1895, 0.5366, 0.5059], ["N", "8c", 0.2113, 0.6774, 0.273]], "relaxed_in": "r²SCAN", "starting_structure": "a calculated one from the Materials Project"}, "ground_state": {"method": "r²SCAN", "program": "dft", "energy_above_hull_meV_per_atom": 0, "magnetic_order": "none"}, "notes_on_the_results": {"notes": ["Its energy isn't settled. One Ba lies 7.9 Å away, about as far as the supercell reaches, yet its bond to one N, which is 5.5 Å from the defect, goes from 3.19 to 3.49 Å. So the distortion may be that of the defect and its copies together, and a lone one's may differ. In a supercell of 64 atoms that repeats every 10.4 Å, the calculation gave 5.71 eV for the exchange of Ba1–Mo (3.48 Å). A lone swap's energy in this crystal may be very different, so nothing here counts as a value. A learned potential (PET-OMat) gave DFT its first guess."]}, "run_times": {"this_property": ["The learned potential PET-OMat, relaxations of a supercell with an antisite pair (64 atoms, 8 defect positions): 92 s on 16 vCPUs (Intel Xeon).", "r²SCAN relaxation in a fixed cell, 4 runs (64 atoms, 4 k-points, 7 steps): 27 to 37 s each on 16 vCPUs (Intel Xeon), summing to 2.1 min.", "r²SCAN single point, 8 runs (64 atoms): from 20 s to 98 s (both of those: 3×3×3 k-mesh) on 16 vCPUs, summing to 5.2 min.", "r²SCAN single point (64 atoms, 4 k-points): 27 s on 4 vCPUs (AMD EPYC).", "Together these used 2.4 vCPU-hours.", "Its runs, timed or not, include those on the perfect crystal."]}}